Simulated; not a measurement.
{"formula": "Ti2PtCu", "space_group": "P2_1/m", "property": "magnetic ground state among collinear orders", "method": {"name": "r²SCAN", "program": "dft", "known_error": "On metals with no moment on V to Ni or in an f shell in our tests, it told rightly whether a magnet has a net moment or is an antiferromagnet in 4 of 7, gave moments to 7 of 18 that have no magnetic order, and made weak magnets' moments several times too large. Its competing phases and elements may have used any of our builds. Put on one zero, their energies agreed within 0.13 meV per atom in nine of ten, but about one magnetic run in fifty ended in another state."}, "notes": ["The moments are spins alone, and a site's is that within a sphere whose radius is about 0.4 of its atom's shortest bond.", "A label such as Ti2 counts that element's sites, in the structure's order.", "The values with spin–orbit coupling rest on a further run, with no atom moved and the spins started along c. All the others leave it out.", "r²SCAN can give a metal moments that are too large, or that the real one lacks, and can choose the wrong order."], "caution": "Some of these results are doubtful; see the notes after them.", "structure": {"cell": {"a": 4.841, "b": 4.485, "c": 5.466, "beta": 92.89}, "sites": [["Ti", "2e", 0.187, 0.25, 0.4814], ["Ti", "2e", 0.2015, 0.25, 0.9771], ["Pt", "2e", 0.679, 0.25, 0.7564], ["Cu", "2e", 0.6665, 0.25, 0.2554]], "relaxed_in": "r²SCAN", "starting_structure": "a calculated one from the Alexandria database"}, "values": {"magnetic_order": "antiferromagnetic", "kind_of_order_is_decided_in_this_method": true, "net_moment_μB_per_formula_unit": 0.0, "site_moments_μB": {"Ti2": [0.21, -0.21], "Ti1": [0.73, -0.73]}, "with_spin_orbit": {"sizes_of_spin_moments_μB": {"Ti": {"from": 0.21, "to": 0.71}}}, "without_it_on_the_same_k_points": {"sizes_of_spin_moments_μB": {"Ti": {"from": 0.21, "to": 0.72}}}, "list_of_orders": [{"order": "the ground state's order (spins opposed in all of the Ti1–Ti2 pairs at 2.76 Å and none of the Ti1–Ti1 pairs at 2.90 Å)", "energy_meV_per_magnetic_atom": -29}, {"order": "parallel spins", "energy_meV_per_magnetic_atom": 0}, {"order": "spins opposed in all of the Ti1–Ti2 pairs at 2.76 Å and all of the Ti1–Ti1 pairs at 2.90 Å (0.4 μB on Ti)", "energy_meV_per_magnetic_atom": 23}]}, "ground_state": {"method": "r²SCAN", "program": "dft", "energy_above_hull_meV_per_atom": 37}, "notes_on_the_results": {"notes": ["By their coarse meshes of k-points, the list's energies can be several meV off.", "Spins are parallel out to 2.90 Å, and opposed in all of the Ti1–Ti1 pairs at 3.77 Å and in none at 4.48 Å. That leaves out the Ti atoms with smaller moments. The spins form (1 0 −1) layers 1.5 to 2.2 Å apart, two up and two down.", "This is the lowest state found from 34 collinear starts. The list's distances and energies, per magnetic atom, are from rougher runs with fewer k-points, on one structure close to the final one. With the two compared states relaxed and with the full k-points, this state lies 24 meV per magnetic atom below parallel spins. The list leaves out further states, from +60 up. The atoms that count as magnetic here are half of the Ti."]}}